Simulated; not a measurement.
{"formula": "Zr6MnSi2", "space_group": "P-62m", "property": "magnetic moments under pressure", "method": {"name": "r²SCAN, from cells of slightly less and more volume with the shape and atoms relaxed, at 0 K", "program": "dft", "known_error": "In our tests of r²SCAN on three strongly magnetic metals, the net moment's fall with pressure was within 12% of the measured one in two of them, but three times too small in YFe₂, and in 29 crystals whose d ln m/d ln V was 1 or more, another meta-GGA found no magnetic order in half, and typically differed by a factor of two in the rest."}, "notes": ["The remaining notes are on the crystal's structure and ground state.", "r²SCAN can give a metal moments that are too large, or that the real one lacks, and can choose the wrong order."], "structure": {"cell": {"a": 7.435, "c": 3.718}, "sites": [["Zr", "3f", 0.4123, 0, 0], ["Zr", "3g", 0.7475, 0, 0.5], ["Mn", "1a", 0, 0, 0], ["Si", "2d", "1/3", "2/3", 0.5]], "relaxed_in": "r²SCAN", "starting_structure": "a guess, made by putting other elements into a known structure and scaling its cell"}, "values": {"log_moment_slope_with_log_volume": 1.87, "hydrostatic_bulk_modulus_GPa": 109}, "ground_state": {"method": "r²SCAN", "program": "dft", "energy_above_hull_meV_per_atom": 102, "magnetic_order": "ferromagnetic"}, "notes_on_the_results": {"notes": ["With 2% less and more volume (steps of 0.02 in ln V), and the shape and atoms relaxed, in the same magnetic order, the pressure changes by +2.25 and −2.11 GPa, which is a bulk modulus of 109 GPa. Each 1% of volume changes a by 0.24% and c by 0.52%.", "The integral of the spin density's size, which is 0.47 μB per atom, changes by −3.87% when squeezed and by +3.63% when stretched, so d ln m/d ln V is 1.87. The net moment changes by −0.088 and +0.059 μB per formula unit."]}, "run_times": {"this_property": ["r²SCAN relaxation in a fixed cell, 5 runs (9 atoms, 637 k-points, spin-polarised): from 17 s (2 steps) to 88 s (3 steps) on 16 vCPUs, summing to 2.8 min."]}}